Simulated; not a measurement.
{"formula": "Ac2BiIrO8", "space_group": "P-1", "property": "magnetic ordering temperature, exchange couplings and magnons", "method": {"name": "r²SCAN fit to collinear orders' energies, with a classical Monte Carlo", "program": "The DFT code and UppASD 6.0.2", "known_error": "On insulators in our tests, it came within a quarter of the measured ordering temperature for 8 of 17, and was mostly too high."}, "notes": ["These values belong to the calculated collinear order, which may well not be the real one, and another order would have others.", "The couplings are from the energies of collinear orders, with the relaxed crystal held. 14 runs were made, in cells of up to 24 atoms. The k-meshes have 48 to 64 points.", "They are fitted to E = −Σ J e·e over pairs of unit vectors, so a positive J favours parallel spins. There are 7 couplings, out to 9.2 Å, which take in those of longer bonds. They have as many terms as there are energies, so nothing tests the fit.", "The model leaves out anisotropy, which can hold a collinear order against a small gain.", "The Curie–Weiss temperature is much rougher than an ordering temperature, and can have the wrong sign where couplings compete.", "A coupling's neighbours are the number of such pairs that an atom of its first site has, on average.", "With the same couplings, quantum spins S would have mean-field and Curie–Weiss temperatures (S + 1)/S times as large as these classical ones.", "The values leave out spin–orbit coupling.", "The remaining notes are on the crystal's structure and ground state.", "The magnetic orders were compared without spin–orbit coupling, which is strong on Ir, and can change which is lowest.", "r²SCAN can choose the wrong magnetic order, or give one to a crystal that really has none."], "caution": "Some of these results are doubtful; see the notes after them.", "structure": {"cell": {"a": 5.391, "b": 6.284, "c": 6.442, "alpha": 75.87, "beta": 75.69, "gamma": 70.29}, "sites": [["Bi", "1a", 0, 0, 0], ["Ac", "2i", 0.3831, 0.3525, 0.3096], ["Ir", "1b", 0, 0, 0.5], ["O", "2i", 0.2141, 0.0669, 0.2082], ["O", "2i", 0.2016, 0.6811, 0.5297], ["O", "2i", 0.2298, 0.06, 0.6647], ["O", "2i", 0.2557, 0.6692, 0.0175]], "relaxed_in": "r²SCAN", "starting_structure": "a calculated one from the Alexandria database"}, "values": {"neel_temperature_K": null, "mean_field_temperature_K": null, "curie_weiss_temperature_K": -29, "model_keeps_the_order": false, "magnon_bandwidth_meV": null, "mean_spins_with_what_they_induce_μB": {"Ir": 2.0}, "chief_couplings": [{"pair": "Ir–Ir", "distance_Å": 5.39, "neighbours": 2, "spins": "opposed", "J_meV": -0.98}, {"pair": "Ir–Ir", "distance_Å": 6.28, "neighbours": 2, "spins": "opposed", "J_meV": -1.01}, {"pair": "Ir–Ir", "distance_Å": 6.44, "neighbours": 2, "spins": "opposed", "J_meV": -1.0}, {"pair": "Ir–Ir", "distance_Å": 6.76, "neighbours": 2, "spins": "parallel", "J_meV": -0.64}, {"pair": "Ir–Ir", "distance_Å": 7.31, "neighbours": 2, "spins": "parallel", "J_meV": -0.05}, {"pair": "Ir–Ir", "distance_Å": 7.82, "neighbours": 2, "spins": "parallel", "J_meV": -0.04}, {"pair": "Ir–Ir", "distance_Å": 9.2, "neighbours": 2, "spins": "opposed", "J_meV": -0.02}]}, "ground_state": {"method": "r²SCAN", "program": "dft", "energy_above_hull_meV_per_atom": 8, "magnetic_order": "antiferromagnetic"}, "notes_on_the_results": {"notes": ["All of one atom's couplings add up to: Ir +4.57 meV. In such a sum each counts as positive where it favours this order. In the model, parallel spins lie 6.0 meV per spin above this order, with the structure held.", "Cooled in UppASD, the model ends in a spiral or canted state, 0.06 meV per spin below this order. That gain is 2.7% of the cooled state's energy. In that state the Ir–Ir pairs at 5.39 Å that are opposed in this order have a mean cosine of −0.74, and the Ir–Ir pairs at 6.76 Å that are parallel in this order have a mean cosine of +0.17.", "In a classical Monte Carlo (UppASD) the cooled state orders at 10 K, against 18 K in mean field. Since that state isn't the collinear order that was calculated, neither of its temperatures is given as a value.", "The remaining notes are on the crystal's structure and ground state.", "Without a U, the gap in r²SCAN of a compound with moments on an open d shell can be several times too narrow."]}, "run_times": {"this_property": ["r²SCAN single point, 14 runs (24 atoms, spin-polarised): from 24 s (48 k-points) to 80 s (60 k-points) on 16 vCPUs (Intel Xeon), summing to 11 min.", "UppASD, classical Heisenberg Monte Carlo temperature scan with the model's ground state (2 spins and 14 couplings per cell, supercells of some thousands of spins): 15 s on 16 vCPUs (Intel Xeon).", "Together these used 3.0 vCPU-hours."]}}